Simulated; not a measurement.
{"formula": "Ba3Ir", "space_group": "P6_3/mcm", "property": "magnetic ground state among collinear orders", "method": {"name": "r²SCAN+rVV10", "program": "dft", "known_error": "On metals with no moment on V to Ni or in an f shell in our tests, it told rightly whether a magnet has a net moment or is an antiferromagnet in 4 of 7, gave moments to 7 of 18 that have no magnetic order, and made weak magnets' moments several times too large. Its competing phases and elements may have used any of our builds. Put on one zero, their energies agreed within 0.13 meV per atom in nine of ten, but about one magnetic run in fifty ended in another state."}, "notes": ["The moments are spins alone, and a site's is that within a sphere whose radius is about 0.4 of its atom's shortest bond.", "The values with spin–orbit coupling rest on a further run, with no atom moved and the spins started along c. All the others leave it out.", "This is the lowest state found from two collinear starts."], "caution": "Some of these results are doubtful; see the notes after them.", "values": {"magnetic_order": "ferromagnetic", "kind_of_order_is_decided_in_this_method": false, "net_moment_μB_per_formula_unit": 0.26, "magnetisation_T": 0.016, "site_moments_μB": {"Ir": 0.03}, "spin_polarisation_at_fermi_level_percent": -2, "with_spin_orbit": {"net_spin_moment_μB_per_formula_unit": 0.0}, "without_it_on_the_same_k_points": {"net_spin_moment_μB_per_formula_unit": 0.52}}, "structure": {"cell": {"a": 7.732, "c": 7.557}, "sites": [["Ba", "6g", 0.3048, 0, 0.25], ["Ir", "2b", 0, 0, 0]], "relaxed_in": "r²SCAN+rVV10", "starting_structure": "a calculated one from the Alexandria database"}, "ground_state": {"method": "r²SCAN+rVV10", "program": "dft", "energy_above_hull_meV_per_atom": 48}, "notes_on_the_results": {"notes": ["The polarisation is averaged over about 0.1 eV, and is negative since it favours the minority spin.", "The magnetic order is undecided, since no order with opposed spins was tried. The values are for parallel spins. DFT often gives a metal weak moments that the real one lacks, so this one's may not be real.", "Its states at the Fermi level have no value with spin–orbit coupling, since the ground state and the further runs with it and without it don't all have the same net moment, which may or may not be the coupling's doing.", "The moments vanish in a run with spin–orbit coupling, so the magnetic order that is given may exist only without it."]}}